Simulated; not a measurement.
{"formula": "Eu2ZnNiO6", "space_group": "P2_1/c", "property": "refractive index and optical absorption", "method": {"name": "r²SCAN+U by independent particles, moved to HSE06's gap, without excitons, local fields, phonons or spin–orbit coupling", "program": "dft", "known_error": "In our test on pyrite, in which so large a shift was set by d levels, this method put the edge of absorption over 1 eV too high."}, "notes": ["Spin–orbit coupling, which is left out, splits a partly filled f shell, and may change the gap and this spectrum markedly.", "The onsets share the error of HSE06's gap. We have no test on trivalent europium, whose empty 4f level may set the gap, and in our tests on three chalcogenides of divalent europium, whose gaps start from 4f levels, HSE06 was 1 to 1.5 eV narrower than the measured gap.", "Coordinates of k are in the reciprocal axes of the conventional cell.", "The remaining notes are on the crystal's structure and ground state.", "r²SCAN puts Eu's filled 4f levels too high, which narrows the gap of a compound of divalent Eu or closes it, and its volume can be 5% too small. It also binds trivalent Eu too weakly, by about 0.6 eV for each Eu atom beyond its usual error, in our test against measurement.", "Beside the open 4f shell of trivalent Ce, Eu or Yb, the gap in r²SCAN+U usually opens at the 4f levels, and was 4 to 8 times too narrow in our tests on five oxides.", "r²SCAN+U can choose the wrong magnetic order, or give one to a crystal that really has none."], "caution": "Some of these results are doubtful; see the notes after them.", "structure": {"cell": {"a": 5.352, "b": 5.411, "c": 9.292, "beta": 125.06}, "sites": [["Eu", "4e", 0.2447, 0.045, 0.75], ["Zn", "2a", 0, 0, 0], ["Ni", "2d", 0.5, 0, 0.5], ["O", "4e", 0.172, 0.1887, 0.4612], ["O", "4e", 0.2751, 0.7098, 0.4619], ["O", "4e", 0.3372, 0.016, 0.26]], "relaxed_in": "r²SCAN+U (U = 2.4 eV on Ni)", "starting_structure": "a guess, made by putting other elements into a known structure and scaling its cell"}, "values": {"refractive_index_at_long_wavelengths": 2.58, "electronic_permittivity": 6.66, "refractive_index_at_589_nm": 2.82, "refractive_index_at_589_nm_by_polarisation": {"along b": 2.79, "at 10° from a": 2.81, "at 46° from c": 2.87}, "birefringence_at_long_wavelengths": 0.055, "birefringence_at_589_nm": 0.083, "abbe_number": null, "onset_of_direct_absorption_at_1_per_μm_eV": 2.77, "onset_above_band_gap_eV": 0.37, "onset_of_direct_absorption_at_10_per_μm_eV": 2.93, "direct_absorption_at_589_nm_per_μm": 0, "efficiency_of_an_ideal_solar_cell_0.5_μm_thick_by_direct_absorption_percent": 6.4}, "ground_state": {"method": "r²SCAN+U", "program": "dft", "energy_above_hull_meV_per_atom": 27, "magnetic_order": "ferromagnetic", "kind_of_order_is_decided_in_this_method": false}, "notes_on_the_results": {"notes": ["The shift to HSE06's gap, of 2.33 eV, is probably set by d or f levels. It would then be false for the other transitions, and this spectrum far from the real one.", "Every transition is moved up by 2.33 eV, which makes the least direct gap 2.77 eV, as in HSE06. The band gap in HSE06 is 2.40 eV, and without phonons nothing is absorbed between the two.", "The transition across r²SCAN+U's least direct gap, at the zone-boundary point k = (0.5, 0.5, −0.5), is weak: its Kane energy 2|p|²/m is 0.02 eV, as a mean over polarisations. Several states lie at each end, and the Kane energy is summed over those at one end. No transition at that point up to 3.0 eV higher has a mean Kane energy of 1 eV.", "The polarisations' onsets lie close together: their spread, from where one reaches 1 per μm to where all do, is 0.06 eV.", "Up to 10 eV, the mean ε₂, smoothed by 0.1 eV, has peaks of 6.7 at 3.1 eV, 14 at 4.6 eV and 2.9 at 6.9 eV.", "The mean index rises by 0.2886 from 656 to 486 nm, for an Abbe number of 6.3, which doesn't count, since with phonons the crystal would absorb some of that light across its indirect gap.", "Sunlight (AM1.5G) offers 7.5 mA/cm² above the band gap of 2.40 eV, of which a film 500 nm thick on a mirror, with no reflection at its front, absorbs 3.4 by direct transitions. With only the radiative loss of a perfect absorber with that gap, a film's efficiency would be 6.4%. With so indirect a gap a real film also absorbs with a phonon's help, as silicon does, and could be far more efficient. That is as uncertain as the absorption near the edge.", "The shift exceeds the gap that it corrects, so the strength of the absorption near the edge is uncertain. Where that absorption is strong, the index is uncertain too, even at long wavelengths. In a magnet one shift for all transitions is crude, and those within an ion's own shell, which colour many such crystals, are missing. r²SCAN+U misplaces the f levels of Eu, so the transitions from or to them are unreliable.", "If this gap lies between the filled and the empty d levels of Ni, HSE06 may overstate it, since in pyrite it sets such levels over 1 eV farther apart than GW does (Zhang and Jiang, 2021, Front. Chem. 9, 747972). The onsets would then be too high, and the index too low.", "The remaining notes are on the crystal's structure and ground state.", "The crystal's relaxation began in space group R-3 with 10 atoms in the primitive cell, and didn't keep that symmetry.", "Its Eu has a moment of about 6 μB, which marks it as trivalent, or nearly so. The real trivalent ion has no moment in its ground state, since its orbital moment, which is left out here, cancels its spin. r²SCAN+U also puts its one empty majority-spin 4f level at or just above the Fermi level, which closes any real gap or makes it far too narrow."]}, "run_times": {"this_property": ["HSE06 single point with band energies (20 atoms, 36 k-points, bands at 8 k-points, spin-polarised): 83 s on 16 vCPUs (Intel Xeon).", "r²SCAN+U single point with independent-particle optics (20 atoms, 200 k-points, 100-point k-mesh for the optics, 222 bands, k·p interpolation between the k-points, spin-polarised): 1.8 min on 16 vCPUs (Intel Xeon).", "r²SCAN+U single point with independent-particle optics (20 atoms, 200 k-points, 1 k-point for the optics, 81 empty bands, spin-polarised): 3.8 min on 16 vCPUs (Intel Xeon).", "Together these used 1.9 vCPU-hours."]}}